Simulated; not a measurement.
{"formula": "BaPbSnCl6", "space_group": "P4_2nm", "property": "Mössbauer parameters", "of": {"nucleus": "119Sn"}, "method": {"name": "r²SCAN+rVV10", "program": "dft", "known_error": "In our tests its isomer shifts missed 27 measured ones by 0.12 mm/s on average, and its splittings were typically a quarter off, and too large for tin(II)."}, "notes": ["The parameters are for atoms at rest. Velocities are for the γ ray of 23.87 keV. The splitting has the sign of eQVzz, for the excited level's tabulated quadrupole moment Q of −132 mb (Stone, IAEA, INDC(NDS)-0833, 2021).", "The isomer shift is against CaSnO₃ or SnO₂, from the density at the nucleus by a straight line that is fitted to the measured shifts of 27 sites. How well it ranks similar crystals hasn't been tested.", "Spin–orbit coupling is left out, which can move the gradients at and beside Pb and Sn. In our tests it moved some heavy elements' by next to nothing, and Bi's in Bi₂Se₃ by over half.", "Where the asymmetry is near 1, the signs and Vzz's axis say little.", "The remaining notes are on the crystal's structure and ground state.", "Without spin–orbit coupling, the gap in r²SCAN+rVV10 of a halide of Tl or Pb is typically about 10% too narrow.", "With spin–orbit coupling a gap in r²SCAN+rVV10 is usually too narrow, so it needn't be nearer the real one than the gap without."], "values": {"sites": {"Sn": {"isomer_shift_mm_per_s": 4.37, "quadrupole_splitting_mm_per_s": 0.2, "Vzz_1e21_V_per_m2": -2.1, "asymmetry": 0.94, "Vzz_axis": "along c"}}}, "structure": {"cell": {"a": 6.766, "c": 13.503}, "sites": [["Ba", "2a", 0, 0, 0], ["Pb", "2a", 0, 0, 0.3319], ["Sn", "2a", 0, 0, 0.6676], ["Cl", "4c", 0.1854, 0.1854, 0.5021], ["Cl", "4c", 0.199, 0.199, 0.822], ["Cl", "4c", 0.2041, 0.2041, 0.1752]], "relaxed_in": "r²SCAN+rVV10", "starting_structure": "a calculated one from the Alexandria database"}, "ground_state": {"method": "r²SCAN+rVV10", "program": "dft", "energy_above_hull_meV_per_atom": 109, "magnetic_order": "none"}, "notes_on_the_results": {"notes": ["By Löwdin's projections, Sn's valence shell holds 1.95 s and 1.27 p electrons, of which the p orbital along the axis of Vzz holds 0.44 electrons, and the two across it 0.41 each on average. These counts move charge from anions to cations, so they compare only between sites with like neighbours, and to about 0.03 electron. In our tests an imbalance of under 0.2 electron followed the gradient poorly. In a few test crystals an s electron was worth about +3.6 mm/s of shift, and a p electron −0.4."]}, "run_times": {"this_property": ["r²SCAN+rVV10 single point with electric field gradients (18 atoms, 64 k-points): 36 s on 4 vCPUs (Intel Xeon).", "r²SCAN+rVV10 single point (18 atoms, 64 k-points): 52 s on 4 vCPUs (Intel Xeon).", "Together these used 5.9 vCPU-minutes."]}}